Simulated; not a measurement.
{"formula": "PbO2", "space_group": "Pa-3", "property": "relaxed structure and formation energy", "method": {"name": "r²SCAN", "program": "dft", "known_error": "On oxides and halides in our tests, it missed measured formation enthalpies by 0.07 eV per atom and volumes by 1% on average. Its competing phases and elements may have used any of our builds. Put on one zero, their energies agreed within 0.13 meV per atom in nine of ten, but about one magnetic run in fifty ended in another state."}, "notes": ["A learned potential took the relaxation's first steps, and DFT finished it. No distortion of lower symmetry was looked for, except any that an order of spins or orbitals brings, so the crystal may be unstable against one.", "The values with spin–orbit coupling rest on a further run, with no atom moved. All the others leave it out. In our tests on four compounds of Pb, formation energies lay 0.12 eV per atom below measured enthalpies on average without the coupling, and 0.03 below with it.", "The hull is built from a list of measured and predicted phases of these elements, in the same method. Most of those were relaxed by a learned potential and then loosely by DFT, which in a few left the potential's cell as it was.", "Without spin–orbit coupling, which lowers free atoms of Tl, Pb, Bi and Po, the cohesive energy is too high.", "The formation energy is relative to fcc Pb and O₂ molecules."], "caution": "Some of these results are doubtful; see the notes after them.", "structure": {"cell": {"a": 5.367}, "sites": [["Pb", "4a", 0, 0, 0], ["O", "8c", 0.3369, 0.3369, 0.3369]], "relaxed_in": "r²SCAN", "before_relaxation": {"source": "a calculated one from the Materials Cloud three-dimensional crystals database, as copied in the data set Massive Atomic Diversity", "space_group": "Pa-3", "cell": {"a": 5.389}, "sites": [["Pb", "4a", 0, 0, 0], ["O", "8c", 0.336, 0.336, 0.336]]}}, "values": {"formation_energy_eV_per_atom": -0.929, "energy_above_hull_meV_per_atom": 35, "cohesive_energy_eV_per_atom": 3.76, "band_gap_eV": 0.0, "states_at_fermi_level_per_eV_per_atom": null, "unenhanced_sommerfeld_coefficient_mJ_per_K2_per_mol_of_atoms": null, "density_g_per_cm3": 10.28, "volume_Å3_per_atom": 12.88, "magnetic_order": "none", "formation_energy_with_spin_orbit_eV_per_atom": -0.842, "band_gap_with_spin_orbit_eV": 0.0, "states_at_fermi_level_with_spin_orbit_per_eV_per_atom": null, "dimensions_of_bonding": 3, "is_polar": false, "nearest_neighbours_Å": {"Pb–O": 2.19}, "neighbours": {"Pb": "6 O at 2.19 Å [PbO₆ octahedron, angles 81 to 99°]", "O": "3 Pb at 2.19 Å"}, "shortest_distances_of_other_pairs_Å": {"Pb–Pb": 3.79}, "lowest_mixture_of_other_formulas": [{"formula": "Pb2O3", "space_group": "P2_1/c", "share_of_atoms": 0.833, "formation_energy_eV_per_atom": -1.097, "structure_is_from": "the Materials Project"}, {"formula": "O2", "space_group": "C2/m", "share_of_atoms": 0.167, "formation_energy_eV_per_atom": -0.028, "structure_is_from": "the Materials Project"}], "energy_above_that_mixture_meV_per_atom": -11}, "measured": ["Measured on PbO2 (rutile, P42/mnm): cohesive energy 232.3 kcal/mol.", "Measured on PbO2 (P42/mnm): cohesive energy 970.7 kJ/mol, or 3.354 eV per atom (standard enthalpy of atomisation at 298 K).", "Measured on PbO2 (P42/mnm): cohesive energy 3.34 eV per atom (heats of formation).", "Measured on PbO2 (phase not stated): density 9375 kg/m³ (tetragonal).", "Measured on PbO2 (plattnerite, P42/mnm): density 9.64 g/cm³.", "Measured on PbO2 (tetragonal, P42/mnm): density 9.37 g/cm³.", "Measured on PbO2 (tetragonal, P42/mnm): formation enthalpy -277 kJ/mol.", "Measured on PbO2 (plattnerite, P42/mnm): formation enthalpy -277.4 kJ/mol (298.15 K).", "Measured on PbO2 (tetragonal, P42/mnm): formation enthalpy -277.4 kJ/mol (298 K).", "Measured on PbO2 (β, P42/mnm): optical gap 1.7 eV.", "Measured on PbO2 (P42/mnm): volume 13.88 Å³/atom (diffraction).", "Measured on PbO2 (P42/mnm): volume 13.87 Å³/atom (diffraction)."], "notes_on_the_results": {"notes": ["Through its 6 O, Pb shares corners with 12 Pb (Pb–O–Pb 120°).", "The crystal lies 35 meV per atom above another structure of this formula, a measured one (COD 9014175) in space group P4_2/mnm. That structure has a formation energy of −0.964 eV per atom and 14.1 Å³ per atom, and is listed with 12 atoms in its primitive cell. On its own mesh of k-points, that structure's gap is 0.1 eV in r²SCAN (a full calculation, which looks between those k-points, may find it up to 1 eV narrower, or closed).", "No moments survive from a start with parallel spins.", "It has no gap, as the valence and conduction bands overlap, by at least 0.12 eV.", "With spin–orbit coupling it has no gap, as the valence and conduction bands overlap by at least 0.12 eV. Without it there is none, as they overlap by at least 0.12 eV. The two overlaps come from different k-points, so a change in them needn't all be the coupling's.", "Its bands, in r²SCAN, touch or overlap only slightly, and that functional can close a real gap.", "No value is given for the states at the Fermi level or the Sommerfeld coefficient, since the states vary too steeply with energy there for an average to describe them."]}, "run_times": {"relaxation_and_ground_state": ["r²SCAN single point, 4 runs (12 atoms): from 4 s (128 k-points, spin-polarised, light settings) to 13 s (9×9×9 k-mesh) on 4 vCPUs (Intel Xeon), summing to 28 s.", "r²SCAN relaxation (12 atoms, 250 k-points, 7 steps): 8 s on 4 vCPUs (Intel Xeon 6975P-C).", "r²SCAN single point with band energies, 3 runs (12 atoms, 432 k-points): from 8 s (bands at 16 k-points) to 33 s (bands at 303 k-points) on 4 vCPUs (Intel Xeon 6975P-C), summing to 54 s.", "r²SCAN single point with density of states (12 atoms, 128 k-points, 1,024-point k-mesh for the density of states): 8 s on 4 vCPUs (Intel Xeon 6975P-C).", "r²SCAN+SOC single point with density of states (12 atoms, 128 k-points, 1,024-point k-mesh for the density of states): 3 s on one H100 GPU.", "r²SCAN+SOC single point with band energies, 2 runs (12 atoms, 128 k-points, bands at 11 k-points): 12 to 13 s each on 4 vCPUs.", "Together these used 8.2 vCPU-minutes and 3 s of an H100."]}}